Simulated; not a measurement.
{"formula": "SbO2", "space_group": "Pnna", "property": "surface energy and band edges", "of": {"face": "(0 1 1)", "termination": "0.5 O (out of 2 O), with half a plane of Sb at 0.87 Å, 1.5 O (out of 2 O) at 1.72 Å and Sb at 2.16 Å beneath it as cut"}, "method": {"name": "r²SCAN on a slab, with HSE06 for the band edges that are marked so", "program": "dft", "known_error": "In our tests on ten faces, ionisation energies were on average 0.4 eV off in HSE06 and 0.8 in r²SCAN, and up to 1.1 and 1.7 too low (MgO), and seven faces' affinities 0.3 and 0.4 eV off on average, and up to 0.9 and 1.2; the surface energy is untested."}, "notes": ["The band edges are the crystal's own, and leave out the face's states in the gap.", "The cut isn't flat, but goes round some atoms.", "The slab is bare and stoichiometric. A learned potential (PET-OMat) chose its cut and starting positions, from which r²SCAN relaxed it, with its middle held. A reconstruction may have been missed.", "The values leave out spin–orbit coupling.", "The remaining notes are on the crystal's structure and ground state.", "The gap in r²SCAN is typically 20 to 30% too narrow, by our tests."], "caution": "Some of these results are doubtful; see the notes after them.", "values": {"surface_energy_J_per_m2": 1.02, "ionisation_energy_eV": 7.87, "electron_affinity_eV": 5.24, "ionisation_energy_hse06_eV": 8.34, "electron_affinity_hse06_eV": 5.04, "gap_at_face_eV": 2.24, "filled_surface_states_above_valence_top_eV": 0.4, "tensile_surface_stress_averaged_over_directions_N_per_m": -0.6, "outer_atoms_move_out_from_slab_middle_A": {"O": 0.69}}, "structure": {"cell": {"a": 5.505, "b": 11.863, "c": 4.84}, "sites": [["Sb", "4c", 0.25, 0, 0.2117], ["Sb", "4d", 0.6162, 0.25, 0.25], ["O", "8e", 0.0803, 0.0952, 0.9197], ["O", "8e", 0.139, 0.6906, 0.0029]], "relaxed_in": "r²SCAN", "starting_structure": "a calculated one from the Materials Project", "slab": {"atoms": 120, "thickness_A": 22.4, "surface_cell": {"a": 5.5, "b": 12.81, "gamma": 90.0}}}, "ground_state": {"method": "r²SCAN", "program": "dft", "energy_above_hull_meV_per_atom": 5, "magnetic_order": "none"}, "notes_on_the_results": {"notes": ["Relaxing forms new Sb–O bonds of 2.11 Å in place of severed ones.", "It moves O atoms by up to 2.6 Å, so the values are of a face that has rearranged, and may no longer end as it was cut.", "The cut breaks 8.5 Sb–O (1.98 to 2.02 Å) bonds per nm², besides 8.5 Sb–O (2.72 Å) contacts, for the two new faces together.", "Another cut of this face, which the learned potential puts about as low or lower, wasn't calculated to the end or failed a check.", "The remaining notes are on the crystal's structure and ground state.", "The crystal lies 5 meV per atom above another structure of this formula, a measured one (COD 9005378) in space group C2/c."]}, "run_times": {"this_property": ["The learned potential PET-OMat, first guess at the structure, which DFT may not use (24 atoms): 10 s on 4 vCPUs (Intel Xeon).", "The learned potential PET-OMat, screening and relaxations of candidate slabs, 3 runs (at most 128 atoms): from 2.1 min (1 face) to 9.0 min (12 faces) on 16 vCPUs (AMD EPYC), summing to 15 min.", "r²SCAN relaxation in a fixed cell, 8 runs (cell with vacuum): from 16 s (24 atoms, 12 k-points, 7 steps) to 2.3 min (120 atoms, 8 k-points, 12 steps) on 16 vCPUs, summing to 7.9 min.", "r²SCAN single point, 9 runs (cell with vacuum): from 10 s (24 atoms, 20 k-points) to 73 s (120 atoms, 8 k-points) on 16 vCPUs, summing to 5.3 min.", "r²SCAN single point, 4 runs (24 atoms): from 15 s (60 k-points) to 21 s (48 k-points) on 4 vCPUs (Intel Xeon), summing to 67 s.", "r²SCAN single point with band energies, 4 runs (cell with vacuum): from 36 s (48 atoms, 20 k-points, bands at 38 k-points) to 5.4 min (120 atoms, 8 k-points, bands at 22 k-points) on 16 vCPUs, summing to 11 min.", "r²SCAN single point with band energies, 2 runs (24 atoms, bands at 1 k-point): 10 s (30 k-points) and 13 s (32 k-points) on 4 vCPUs.", "HSE06 single point with band energies (24 atoms, 32 k-points, bands at 1 k-point): 41 s on 16 vCPUs (AMD EPYC).", "HSE06 single point, 2 runs (cell with vacuum): 21 s (24 atoms, 9 k-points) and 1.9 min (72 atoms, 3 k-points) on 16 vCPUs (AMD EPYC).", "Together these used 11 vCPU-hours.", "These runs were for 4 cuts of its faces together."]}}